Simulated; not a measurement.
{"fragment": "CH3O", "formula": "CH3O", "covered_by": "O*, 12 in the cell, or 11.8 a nm²", "face": "Ru(0001)", "about": "Part of a network of reactions for the thermal atomic layer deposition of Ru on itself. The slab was cut from the crystal at rev-vdW-DF2's lattice (a = 2.711, c = 4.276 Å), and is 6.4 Å thick, with its lowest 50% of atoms held. In rev-vdW-DF2's tests of this slab with Cl, CO and an adatom, a finer k-mesh than the energies' moved an energy of adsorption by up to 0.01 eV (0.5%), a wider cell (where the site was the same) by 0.01 eV (0.6%), and more held layers by 0.07 eV (3.3%), where the percentages are of those energies' mean size.", "method": "Plane-wave PAW DFT in our DFT code. rev-vdW-DF2 made the structures and vibrations, from starts that learned potentials proposed, and r²SCAN+rVV10, optB88-vdW and RPBE are single points on those structures. optB88-vdW is close kin to rev-vdW-DF2, so their agreement shows little. RPBE has no dispersion, so it binds large fragments too weakly, to the slab and to each other. A star marks what is adsorbed. Energies are electronic, with no zero-point energy unless they say so. PET-MAD ran with D3 dispersion. The slab is Ru64, with its lowest 32 atoms held, in a cell of 1.02 nm² by 22.5 Å, with a dipole correction. Its k-mesh is 2×2 shifted for structures and 3×3 shifted for energies, which are extrapolated from a Gaussian smearing of 0.2 eV. Each energy had a search for lower electronic states. rev-vdW-DF2's also tested for a magnet, and the other methods have spin only where it found one. In a bond or a structure the slab's atoms are marked (s) and the layer's (l), and z is from the slab's highest atom under the layer alone. Atoms count as bonded within 1.22 times the sum of their covalent radii plus 0.1 Å, and hollows of different stacking aren't told apart. Wavenumbers are with the slab held still, so by the reduced mass the stretch of a bond to one of its atoms is too low, by up to about half where that atom is much the lighter. The layer is held still too, so the stretch of a heavy atom's bond to one of its light atoms can be several times too low. The layer's copies are spectators, and whatever the equation names is added to them. Every structure has that same count, which stay whole on the slab but are arranged anew, and its energy is taken against the layer alone, as its own search arranged it, which needn't be the lowest way. What is added can squeeze the spectators into the rest of a small cell, which can cost more than on a wide face at this coverage. Only a metal atom that is added, bare or in a complex, may bond to spectators, and not if one of its ligands is their like. Any other bond to one counts as another species, and so as another step. Whether such a layer would form, or last at a process's temperature, isn't tested here.", "the_layer_alone_in_rev-vdW-DF2": {"copies_by_their_bonds": {"O to 3 Ru": 12}}, "known_errors": ["Against 9 binding energies of H, O and small molecules on Ru, Rh and Ir, derived from measurements, the mean absolute error was 0.33 eV (29% of the mean size) in rev-vdW-DF2, 0.49 (43%) in r²SCAN+rVV10, 0.33 (29%) in optB88-vdW and 0.29 (25%) in RPBE. In rev-vdW-DF2, all of them were too strong. RPBE's error is mostly that of NH₃ and two alkanes, which it binds too weakly or not at all. In rev-vdW-DF2, 7 differences between them of over 0.2 eV (0.61 on average) were 25% off, and 100% had the right sign. So rev-vdW-DF2 missed our pass mark (0.2 eV and 25%, with differences under 50% off and 85% right in sign). Trends between faces are barely tested. No measured case had a halogen, a precursor or a large ligand, or was on Mo or a compound.", "That check is of clean faces. Among spectators only two values were checked, water's binding among O on Ru and CO's barrier to burning among O on Rh (with 0.44 of a layer, against the measured 0.5), and the mean absolute error was 0.18 eV (20% of the mean size) in rev-vdW-DF2, 0.33 (37%) in r²SCAN+rVV10, 0.18 (21%) in optB88-vdW and 0.27 (30%) in RPBE. These are too few for a pass.", "A lower arrangement may exist. A fragment that is no step's reactant has seldom had such a start.", "Of 161 random states and tops on covered faces, a search twice as long from another seed found one lower by over 0.1 eV for 29 (18%), by 1.12 eV at most, and only a higher one for 25. It found one for 1 of the 2 that had none.", "In 14 random cases with no spin in the narrower cells, VASP's r²SCAN+rVV10 gave the saddles' heights over their two ends within 0.008 eV of this program's on average (1.0% of their mean size), and 0.04 eV at worst."], "search": "The learned potential PET-MAD relaxed 56 starts, and then 32 changes to the lowest. Some were set aside, as it broke up (3 starts). Another learned potential relaxed the lowest again. DFT relaxed 4 of the proposed structures.", "reaction": "CH4(g) + H2O(g) → CH3O* + 1.5 H2(g)", "its_energy_eV": {"covered": {"rev-vdW-DF2": 0.99, "r²SCAN+rVV10": 0.91, "optB88-vdW": 0.92, "RPBE": 1.92, "range": "1.01 eV, 85% of their mean size (0.08 eV without RPBE)", "signs": "agree"}, "clean": {"rev-vdW-DF2": 0.34, "r²SCAN+rVV10": 0.32, "optB88-vdW": 0.28, "RPBE": 1.18}}, "rise_from_the_clean_face_eV": {"rev-vdW-DF2": 0.65, "r²SCAN+rVV10": 0.59, "optB88-vdW": 0.64, "RPBE": 0.74, "range": "0.15 eV, 23% of their mean size (0.06 eV without RPBE)", "signs": "agree"}, "in_rev-vdW-DF2": {"bonded": "O to 3 Ru", "bonded_on_the_clean_face": "O to 3 Ru", "bonds_to_the_slab_Å": {"O5–Ru(s)": [2.12, 2.12, 2.12]}, "own_bonds_Å": {"C1–H2": 1.1, "C1–H3": 1.1, "C1–H4": 1.1, "C1–O5": 1.44}, "bader_charge_e": -0.35, "bader_charges_e": {"C1": 0.45, "H2": 0.06, "H3": 0.06, "H4": 0.06, "O5": -0.98}, "work_function_eV": {"the_layer_alone": 6.48, "with_it": 5.67}, "wavenumbers_cm-1": "80 82 107 338 342 347 965 1122 1122 1404 1418 1419 2940 3031 3031", "to_the_nearest_spectators_Å": ["O5–O(l) 3.02", "O5–O(l) 3.05", "O5–O(l) 3.06"], "structure_Å": "C1 0.00 0.00 2.90; H2 -0.91 -0.53 3.23; H3 -0.01 1.05 3.23; H4 0.90 -0.51 3.26; O5 0.02 -0.01 1.46; Ru(s) 0.02 -1.49 -0.07; Ru(s) -1.25 0.73 -0.07; Ru(s) 1.30 0.73 -0.07; O(l) -2.58 1.49 1.17; O(l) -0.02 -3.05 1.16; O(l) 2.64 1.55 1.16"}, "run_times": ["a search for a fragment's layers with the learned potential PET-MAD (82 atoms): 707 s on 16 vCPUs (AMD EPYC).", "anneals by molecular dynamics, and relaxations with a learned potential, and not DFT (76 atoms): 113 s on one shared H100.", "relaxations with a learned potential, and not DFT, 2 runs (76 to 81 atoms): 1 to 2 s each on one shared H100.", "rev-vdW-DF2 relaxation of a slab in our DFT code, 8 runs (76 to 81 atoms): 34 to 105 s each on 16 vCPUs (AMD EPYC, Intel Xeon).", "rev-vdW-DF2 single point on a slab in our DFT code, with a search for lower electronic states, 3 runs (76 to 81 atoms): 17 to 234 s each on 16 vCPUs (AMD EPYC).", "a search for a fragment's poses with the learned potential PET-MAD (69 atoms): 95 s on 16 vCPUs (AMD EPYC).", "a search for a fragment's poses among spectators with the learned potential PET-MAD (81 atoms): 227 s on 16 vCPUs (AMD EPYC).", "r²SCAN+rVV10 single point on a slab in our DFT code, with a search for lower electronic states, 2 runs (76 to 81 atoms): 132 to 193 s each on 16 vCPUs (AMD EPYC).", "optB88-vdW single point on a slab in our DFT code, with a search for lower electronic states, 2 runs (76 to 81 atoms): 44 to 78 s each on 16 vCPUs (AMD EPYC, Intel Xeon).", "RPBE single point on a slab in our DFT code, with a search for lower electronic states, 2 runs (76 to 81 atoms): 33 to 73 s each on 16 vCPUs (AMD EPYC, Intel Xeon).", "rev-vdW-DF2 force constants of an adsorbate by finite differences in our DFT code (81 atoms): 375 s on 16 vCPUs (AMD EPYC)."]}